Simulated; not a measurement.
{"formula": "CuGePS", "space_group": "R3m", "property": "lattice thermal conductivity", "of": {"temperature_K": 600}, "method": {"name": "the phonons' Boltzmann equation with three-phonon, four-phonon and isotope scattering but none by electrons, and wave-like tunnelling between branches, on forces from r²SCAN", "program": "The DFT code, phono3py 4.13 and FourPhonon 1.3, with our own scripts for the force constants", "known_error": "In our test of r²SCAN near 300 K on 44 crystals that are bonded in three dimensions, it lay typically 13% above single crystals' measured values and 50% above polycrystals', and one in ten was off by a factor of 2. None of those was a metal or a magnet, or held hydrogen."}, "notes": ["The crystal is taken as perfectly ordered, and any mixing of its elements on one kind of site, as in a solid solution, would usually lower the conductivity, and greatly if their masses differ widely.", "The conductivity is a mean over directions, for the perfect lattice as it is at 0 K, whether or not that survives to this temperature.", "The force constants were fitted to the forces in 150 randomly displaced supercells, without the long-range forces of Born charges, which need a gap.", "In r²SCAN the crystal has no gap, or one of under 0.1 eV. Heat that electrons carry, which is most of a good metal's, is left out, and so is their scattering of phonons. In our test, InAs, InSb and black phosphorus, whose calculated gaps are under 0.1 eV, came within 13% of their measured conductivities. Cu, TiC and θ-TaN came within 15% of the lattice's part in published calculations that have that scattering, but W was 4 times as high. Al was about 2 to 3.5 times as high as published even without it. TiN, HfN, TaC and NbC, which were checked for their high values, were 4 to 9 times as high as published lattice parts.", "The strongest bonds set the cubic forces' share, which says little of a loosely held atom.", "The carriers' medians are weighted by the heat that each mode carries, and that of the free path needn't be the product of the other two. These medians follow whichever modes still carry the heat, so more scattering can raise them.", "Branches are counted from the lowest at each wavevector.", "The phonons' mesh has 3,249 wavevectors, and a listed mode's share of the heat is that of all its equivalent wavevectors together. The modes nearest Γ also stand for the longer waves that the mesh misses, so their shares, and those of the lowest frequencies, depend on the mesh. The four-phonon rates are sampled at random, so the lifetime and share of a mode that is scattered mostly that way can be far off.", "Tunnelling between branches is in the conductivity, and is left out of the shares of the heat and of the medians.", "The grains' walls are taken to scatter every phonon. The values by axis within one grain have the bulk crystal's tunnelling.", "The heat capacity and the diffusivity too are the vibrations' alone.", "The supercells' electrons are smeared by 0.2 eV, which weakens any anomaly that comes from the Fermi surface.", "Wavevectors q are in the reciprocal axes of the conventional cell.", "The remaining notes are on the crystal's structure and ground state.", "r²SCAN puts Cu's and Ag's filled d levels too high, so such a compound's gap is typically 0.6 to 1.1 eV too narrow, and can close."], "structure": {"cell": {"a": 3.747, "c": 18.463}, "sites": [["Cu", "3a", 0, 0, 0], ["Ge", "3a", 0, 0, 0.4928], ["P", "3a", 0, 0, 0.8798], ["S", "3a", 0, 0, 0.3731]], "relaxed_in": "r²SCAN", "starting_structure": "a calculated one, made by putting other elements into a structure from the Materials Project or the Crystallography Open Database and relaxing it with the learned potential PET-OMat"}, "values": {"conductivity_W_per_m_K": 8.1, "conductivity_by_axis_W_per_m_K": {"a": 8.4, "b": 8.4, "c": 7.3}, "isotopically_pure_conductivity_W_per_m_K": 8.2, "conductivity_in_100_nm_grains_W_per_m_K": 4.5, "conductivity_by_axis_within_one_100_nm_grain_W_per_m_K": {"a": 4.9, "b": 4.9, "c": 3.7}, "frequency_below_which_heat_is_carried_in_100_nm_grains_cm-1": {"50%": 75, "90%": 134}, "percent_of_heat_by_the_lowest_three_branches_in_100_nm_grains": 71, "lattice_thermal_diffusivity_mm2_per_s": 3.7, "isochoric_heat_capacity_MJ_per_m3_K": 2.15, "heat_carriers": {"median_free_path_nm": 77, "median_speed_km_per_s": 2.9, "median_lifetime_ps": 21, "percent_of_heat_capacity_that_carries_half_the_heat": 0.73}, "frequency_below_which_heat_is_carried_cm-1": {"50%": 53, "90%": 117}, "percent_of_heat_by_frequency_cm-1": {"0 to 20": 13, "20 to 40": 23, "40 to 60": 19, "60 to 80": 18, "80 to 100": 11, "100 to 120": 7, "120 to 140": 5, "over 140": 5}, "percent_of_heat_by_branch": {"1": 29, "2": 34, "3": 20, "4": 8, "5": 7, "6": 1, "7 to 12": 2}, "modes_that_carry_the_most_heat": [{"branch": 1, "at": "q = (1/19, 0, 0)", "equivalent_wavevectors": 6, "frequency_cm-1": 16, "speed_km_per_s": 3.0, "lifetime_ps": 280, "percent_of_heat": 5.5}, {"branch": 2, "at": "q = (1/19, 0, 0)", "equivalent_wavevectors": 6, "frequency_cm-1": 17, "speed_km_per_s": 3.2, "lifetime_ps": 200, "percent_of_heat": 4.4}, {"branch": 3, "at": "q = (1/19, 0, 0)", "equivalent_wavevectors": 6, "frequency_cm-1": 31, "speed_km_per_s": 5.8, "lifetime_ps": 55, "percent_of_heat": 4.0}, {"branch": 1, "at": "q = (1/19, 0, 1/3)", "equivalent_wavevectors": 6, "frequency_cm-1": 28, "speed_km_per_s": 3.5, "lifetime_ps": 97, "percent_of_heat": 2.6}, {"branch": 2, "at": "q = (0, 1/19, 1/3)", "equivalent_wavevectors": 6, "frequency_cm-1": 29, "speed_km_per_s": 3.6, "lifetime_ps": 77, "percent_of_heat": 2.1}, {"branch": 3, "at": "q = (1/19, 0, 1/3)", "equivalent_wavevectors": 6, "frequency_cm-1": 44, "speed_km_per_s": 5.5, "lifetime_ps": 28, "percent_of_heat": 1.8}, {"branch": 3, "at": "q = (1/19, 1/19, 1/3)", "equivalent_wavevectors": 12, "frequency_cm-1": 62, "speed_km_per_s": 5.2, "lifetime_ps": 20, "percent_of_heat": 1.8}, {"branch": 3, "at": "q = (0, 1/19, 1/3)", "equivalent_wavevectors": 6, "frequency_cm-1": 47, "speed_km_per_s": 5.6, "lifetime_ps": 27, "percent_of_heat": 1.8}], "heat_capacity_weighted_anharmonic_linewidth_percent_of_frequency": 2.9, "cubic_forces_at_classical_thermal_displacements_percent_of_harmonic": 24, "four_phonon_percent_of_heat_carrying_phonons_scattering": 21, "tunnelling_percent_of_conductivity": 1}, "ground_state": {"method": "r²SCAN", "program": "dft", "energy_above_hull_meV_per_atom": 0, "magnetic_order": "none"}, "notes_on_the_results": {"notes": ["The conductivity would be 30% higher without four-phonon scattering, and 1% lower in the relaxation-time approximation.", "Our own correction for the longest sound waves, which phono3py's mesh samples poorly, gives 12% of the conductivity.", "By the fitted force constants, the lowest optical mode at Γ is 76 cm⁻¹, moving the atoms mostly perpendicular to c, with 40% of its kinetic energy on Cu, 35% on Ge, 13% on P and 12% on S; and the lowest mode of the waves that double the cell, at q = (0, 0, 3/2), is 60 cm⁻¹, moving the atoms mostly perpendicular to c, with 61% of its kinetic energy on Cu, 24% on S and 13% on Ge.", "A separate calculation of its harmonic spectrum, by frozen waves, found no imaginary mode at its own wavevectors."]}, "run_times": {"this_property": ["Drawing of randomly displaced supercells: 1 s on 4 vCPUs (AMD EPYC).", "r²SCAN single point, 134 runs: from 7 s (20 atoms, 42 k-points) to 45 s (32 atoms, 90 k-points) on 16 vCPUs (AMD EPYC), summing to 38 min.", "r²SCAN single point, 20 runs (16 atoms): from 23 s (49 k-points) to 31 s (4×4×4 k-mesh) on 4 vCPUs (AMD EPYC), summing to 9.2 min.", "phono3py and FourPhonon, phonon Boltzmann transport with three-phonon scattering and randomly sampled four-phonon processes, after a fit of force constants to given forces (4 atoms, 3,249 three-phonon q-points): 3.0 min on 16 vCPUs (AMD EPYC).", "Together these used 12 vCPU-hours."]}}